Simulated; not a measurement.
{"formula": "Ag4AuBi", "space_group": "Pmma", "property": "plasma frequency and Fermi velocity", "method": {"name": "r²SCAN", "program": "The DFT code and BoltzTraP2 26.3.1", "known_error": "In our tests on 28 metals, its plasma frequencies missed the measured ones by 13% in the median and were mostly too high, most of all in the magnets Fe and FeSn, at 1.7 and 2.6 times the measured."}, "notes": ["BoltzTraP2 interpolated the bands from 1001 irreducible k-points. The sums over the Fermi surface are at 300 K, without spin–orbit coupling. The plasma frequency is Drude's, unscreened. All electrons are taken to have one mean free path λ, which isn't calculated. Correlations that make electrons heavier are left out."], "structure": {"cell": {"a": 7.915, "b": 4.259, "c": 7.235}, "sites": [["Ag", "2a", 0, 0, 0], ["Ag", "2f", 0.25, 0.5, 0.0186], ["Ag", "4j", 0.0218, 0.5, 0.7014], ["Au", "2e", 0.25, 0, 0.7323], ["Bi", "2e", 0.25, 0, 0.3386]], "relaxed_in": "r²SCAN", "starting_structure": "a calculated one from the Alexandria database"}, "values": {"plasma_frequency_eV": 5.11, "rms_fermi_velocity_1e5_m_per_s": 9.34, "resistivity_times_mean_free_path_1e-16_ohm_m2": 18.3, "lowest_plasma_frequency_eV": 4.54, "highest_plasma_frequency_eV": 5.77, "resistivity_times_mean_free_path_along_best_axis_1e-16_ohm_m2": 14.3, "resistivity_times_mean_free_path_along_worst_axis_1e-16_ohm_m2": 22.7}, "ground_state": {"method": "r²SCAN", "program": "dft", "energy_above_hull_meV_per_atom": 99, "magnetic_order": "none"}, "notes_on_the_results": {"notes": ["The plasma frequency is 5.77 eV along b, 4.94 along a and 4.54 along c, with a root mean square of 5.11. On their own k-mesh, these sums have 0.23 states per eV and atom at the Fermi level.", "The resistivity times λ is 14.3 × 10⁻¹⁶ Ω m² along b, 20.1 along a and 22.7 along c, with a harmonic mean of 18.3."]}, "run_times": {"this_property": ["r²SCAN single point with band energies, 8 runs (12 atoms, 200 k-points): from 15 s (bands at 156 k-points) to 57 s (bands at 501 k-points) on 16 vCPUs, summing to 4.6 min.", "BoltzTraP2, band interpolation and Boltzmann transport, 4 runs (12 atoms, 7 bands): from 10 s (69 irreducible k-points) to 16 s (385 irreducible k-points) on 4 vCPUs (AMD EPYC), summing to 53 s.", "Together these used 77 vCPU-minutes."]}}